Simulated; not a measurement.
{"material": "amorphous SiO₂/largely crystalline HfO₂ with an oxide layer of La, at 10.9×10¹⁴ cations/cm²", "family": "thinner and thicker dipole layers between amorphous silica and largely crystalline hafnia", "design": {"dopant": "La", "codopant": null, "share": 50, "cations": 12}, "added_cations_1e14_per_cm2": {"La": 10.88}, "method": "Learned potentials made this structure. NEP89 quenched the two films, and PET-MAD relaxed them, and then, with every mass set to 25 u, melted the middle of the stack at 5000 K, held it at 3200 K for 4.5 ps, cooled it to 1400 K in 9 ps and then to 100 K, and relaxed it. r²SCAN at 500 eV (PAW, Γ point, dipole correction) then relaxed it for up to 12 steps, towards 0.12 eV/Å. Atoms tagged 0 stayed where the potentials put them, and those tagged 2 moved as one body. The undoped stacks' and crystalline oxides' values were calculated beforehand in the DFT code, with the same PAW files. A threshold shift is the vacuum step of a blank, which is the same stack with a layer of HfO₂, less this stack's. The blank's layer has as many cations as this one. What HSE06 adds to the blank is taken from a blank with eight. No cell was tested for whether bonds still join the silica to the hafnia.", "check_against_measurements": "At this dose the method failed its check. With La, Al and Y, mean shifts from the blank were 0.37 V off, where predicting no shift gives 0.29, though the three came out in the measured order. From the stack with no layer, which wasn't the check's zero, they were 0.20 V off. The measured values were interpolated or scaled from other doses, and the other elements and quantities are unchecked at this one. Measured with La alone, in other stacks: −55 mV for each 10¹⁴/cm² (Suarez-Segovia et al., IEEE Electron Device Letters), and −0.35 V from a cap of unknown dose (Sato et al., VLSI Symposium 2008).", "limits": "There is no silicon channel, gate metal or fixed charge, and the layer was put at the interface by hand. The potentials have no explicit long-range electrostatics. PET-MAD's energies favour large dipoles more than r²SCAN's do, so it probably exaggerates differences between layers. The slab's free faces can set its gap. The melt's height is fixed by an assumed volume for each oxide, which the added thickness mostly repeats.", "note": "This is one small glass. Its step scatters from glass to glass by 0.6 to 1.2 V, depending on the layer, so only the mean of many is a prediction. A state's shares are as the DFT code divides it among the atoms, and another division would give other shares.", "zero_of_the_shifts": "The blank only adds HfO₂ to HfO₂, which should shift nothing, yet its vacuum step lies 0.41 ± 0.05 V from that of the stack with no layer, for an unknown cause. So the zero of these shifts is unsure by about that much, and those from the blank were mostly more negative than the measured ones.", "threshold_shift_of_all_cells_V": {"mean": -0.911, "standard_error": 0.063, "cells": 128, "mean_from_the_stack_with_no_layer": -0.501}, "r2SCAN": {"vacuum_step_hafnia_less_silica_eV": -0.387, "slab_gap_eV": 4.139, "highest_filled_state_shares": {"O": 0.95, "Si": 0.01, "Hf": 0.01, "La": 0.04}, "lowest_empty_state_shares": {"O": 0.52, "Si": 0.23, "Hf": 0.01, "La": 0.24}, "threshold_shift_V": -0.313, "largest_force_left_eV_per_angstrom": 0.092, "dopants": {"La": {"effective_coordination_number": 5.69, "oxygen_bond_angstrom": 2.436, "share_of_its_oxygens_on_Si": 0.51, "share_of_its_oxygens_on_Hf": 0.56}}, "Si_O_Si_bridges": 38, "oxygens_on_one_Si": 21, "O_O_bonds": 0}, "structure_from_the_learned_potentials": {"cell_angstrom": [10.5, 10.5, 31.0], "elements": "O O O O O O Si Si O Si Si O Si Si O O O Si O O O O O Si O Si O O O O O O Si O O Si Si Si O Si O O O O Si O O O Si O O Si Si Si O Si O O O Si O Si O O O Si O O O Si O O O Hf O Hf O O Hf O O O O O Hf Hf O O O O O O Hf O Hf O O O O Hf O O O O O O Hf Hf Hf Hf O O Hf O O O Hf Hf O O O Hf O O O Hf Hf Hf O Hf O O O Hf Hf O O Hf O O O O O Hf La O La La O O O O O La O La La La O O O O O La O La O O O O O La La La", "tags": "010010110101110000001111100001100101110110010101000011100010001111111111211221122212122212112112111122211112121122222122212122222121121112112111111111111111111111111111111111", "positions_angstrom": [[6.141, 8.973, 7.334], [9.758, 7.743, 13.833], [9.391, 1.949, 9.093], [10.166, 5.298, 6.287], [1.004, 7.744, 9.904], [6.963, 2.756, 8.446], [8.235, 3.155, 9.388], [0.876, 7.494, 13.63], [1.742, 6.793, 5.515], [4.645, 8.948, 10.518], [8.683, 5.002, 6.894], [7.68, 1.559, 10.616], [8.12, 5.56, 11.204], [5.086, 8.933, 14.885], [5.403, 3.307, 6.488], [3.148, 7.397, 7.692], [1.824, 9.548, 8.017], [3.17, 6.574, 6.288], [3.683, 3.306, 8.466], [4.172, 9.455, 9.083], [5.96, 9.865, 10.977], [7.572, 5.971, 12.649], [10.178, 3.131, 16.694], [4.187, 3.197, 10.176], [4.877, 7.331, 10.374], [0.199, 6.823, 6.038], [8.494, 9.266, 6.61], [4.538, 7.1, 5.559], [6.724, 8.22, 5.038], [2.83, 3.058, 10.994], [0.926, 5.064, 10.196], [7.877, 6.436, 6.672], [0.592, 8.653, 8.604], [1.139, 6.523, 12.332], [10.077, 9.801, 9.087], [8.92, 0.396, 9.796], [2.774, 9.767, 12.915], [8.794, 1.05, 18.477], [7.638, 0.006, 8.848], [9.266, 8.869, 15.019], [6.582, 8.753, 18.581], [3.407, 5.007, 6.539], [8.854, 4.558, 8.467], [3.488, 9.176, 11.594], [5.357, 8.448, 5.977], [8.13, 8.053, 15.8], [4.016, 9.436, 6.319], [2.194, 0.744, 12.736], [8.147, 7.855, 5.828], [7.968, 3.675, 6.208], [6.979, 1.038, 6.5], [7.304, 10.127, 7.321], [6.26, 1.079, 11.273], [5.502, 5.901, 9.889], [8.044, 3.988, 15.366], [4.506, 4.257, 7.455], [0.11, 7.644, 7.44], [5.345, 5.358, 8.368], [8.76, 10.052, 13.972], [3.329, 9.028, 7.767], [9.567, 7.525, 5.06], [6.842, 2.643, 6.836], [8.323, 3.993, 10.811], [7.556, 0.97, 17.465], [6.295, 1.204, 12.851], [9.593, 4.361, 15.782], [4.919, 4.589, 10.665], [0.232, 2.194, 11.743], [7.065, 6.185, 10.124], [0.53, 6.478, 10.802], [1.266, 9.039, 13.04], [5.099, 1.892, 10.448], [10.34, 3.576, 25.96], [3.501, 9.186, 20.659], [5.421, 8.003, 20.979], [10.338, 10.267, 24.434], [5.088, 9.148, 24.147], [2.383, 2.912, 15.407], [4.957, 6.197, 21.791], [5.088, 6.426, 23.948], [5.089, 3.897, 24.138], [6.836, 3.577, 25.957], [1.658, 10.112, 20.442], [8.588, 9.152, 24.142], [5.099, 1.422, 21.788], [6.838, 5.015, 24.428], [10.341, 6.383, 25.9], [10.336, 1.133, 25.911], [5.074, 0.085, 20.219], [1.587, 9.147, 24.143], [4.849, 2.545, 18.834], [6.872, 5.555, 22.241], [1.587, 7.674, 25.531], [3.048, 7.414, 21.418], [4.005, 3.74, 16.162], [8.589, 3.902, 24.146], [3.66, 9.414, 14.192], [10.297, 0.857, 17.956], [8.656, 5.419, 19.919], [6.826, 9.371, 20.441], [5.096, 1.176, 23.95], [8.588, 6.429, 23.945], [3.335, 8.823, 25.962], [6.488, 2.691, 21.284], [0.172, 7.48, 21.53], [6.782, 0.066, 22.223], [3.308, 3.66, 19.449], [1.588, 2.428, 25.536], [8.749, 6.285, 21.699], [5.088, 7.676, 25.534], [6.028, 8.187, 13.773], [8.36, 8.116, 20.848], [10.34, 5.013, 24.428], [3.339, 6.38, 25.904], [1.593, 6.424, 23.946], [10.336, 8.824, 25.958], [3.338, 10.261, 24.433], [0.104, 0.547, 12.835], [6.838, 6.383, 25.902], [6.839, 8.825, 25.96], [8.589, 1.181, 23.95], [1.596, 6.018, 21.774], [1.59, 3.895, 24.142], [10.289, 5.071, 22.314], [3.34, 3.574, 25.959], [3.339, 5.013, 24.429], [8.587, 7.679, 25.53], [5.09, 2.429, 25.532], [3.341, 1.132, 25.903], [10.303, 9.153, 20.504], [1.584, 1.174, 23.953], [8.637, 0.009, 19.828], [8.641, 2.502, 19.278], [6.838, 10.267, 24.435], [1.614, 1.186, 21.786], [10.344, 0.026, 22.25], [3.686, 4.907, 17.749], [8.589, 2.429, 25.537], [2.561, 0.246, 16.757], [3.504, 8.83, 18.717], [6.843, 1.134, 25.911], [1.798, 5.022, 20.063], [3.352, 5.076, 22.382], [1.102, 1.602, 16.503], [7.758, 8.519, 12.31], [9.398, 6.579, 10.974], [6.714, 3.874, 19.02], [1.83, 8.561, 16.861], [4.905, 5.154, 20.093], [3.303, 2.346, 21.183], [0.374, 2.467, 21.032], [1.998, 2.762, 18.229], [10.467, 4.597, 14.445], [0.005, 3.978, 18.913], [6.712, 5.802, 17.531], [7.219, 1.588, 15.008], [1.04, 2.981, 9.634], [1.529, 3.511, 13.323], [0.249, 1.518, 14.535], [4.737, 4.891, 14.83], [1.676, 7.172, 14.936], [9.237, 10.278, 11.325], [5.398, 2.373, 16.216], [6.699, 5.968, 14.957], [9.665, 5.551, 16.928], [4.911, 0.422, 17.631], [4.679, 7.907, 16.081], [0.095, 8.327, 18.752], [10.48, 9.426, 15.873], [5.777, 10.243, 15.518], [3.424, 10.472, 22.332], [4.862, 6.949, 18.215], [8.681, 1.908, 21.724], [8.556, 7.302, 18.009]]}, "structure_after_r2SCAN": {"cell_angstrom": [10.5, 10.5, 31.0], "elements": "O O O O O O Si Si O Si Si O Si Si O O O Si O O O O O Si O Si O O O O O O Si O O Si Si Si O Si O O O O Si O O O Si O O Si Si Si O Si O O O Si O Si O O O Si O O O Si O O O Hf O Hf O O Hf O O O O O Hf Hf O O O O O O Hf O Hf O O O O Hf O O O O O O Hf Hf Hf Hf O O Hf O O O Hf Hf O O O Hf O O O Hf Hf Hf O Hf O O O Hf Hf O O Hf O O O O O Hf La O La La O O O O O La O La La La O O O O O La O La O O O O O La La La", "tags": "010010110101110000001111100001100101110110010101000011100010001111111111211221122212122212112112111122211112121122222122212122222121121112112111111111111111111111111111111111", "positions_angstrom": [[6.141, 8.973, 7.334], [9.804, 7.634, 13.658], [9.391, 1.949, 9.093], [10.166, 5.298, 6.287], [1.052, 7.779, 9.89], [6.963, 2.756, 8.446], [8.205, 3.105, 9.44], [0.926, 7.461, 13.526], [1.742, 6.793, 5.515], [4.667, 8.965, 10.517], [8.683, 5.002, 6.894], [7.646, 1.65, 10.551], [8.178, 5.573, 11.117], [5.1, 8.884, 14.676], [5.403, 3.307, 6.488], [3.148, 7.397, 7.692], [1.824, 9.548, 8.017], [3.17, 6.574, 6.288], [3.683, 3.306, 8.466], [4.172, 9.455, 9.083], [5.963, 9.926, 10.918], [7.59, 6.007, 12.533], [10.167, 3.126, 16.501], [4.185, 3.236, 10.163], [4.951, 7.358, 10.362], [0.199, 6.823, 6.038], [8.494, 9.266, 6.61], [4.538, 7.1, 5.559], [6.724, 8.22, 5.038], [2.819, 3.115, 10.956], [1.018, 5.099, 10.039], [7.877, 6.436, 6.672], [0.592, 8.653, 8.604], [1.244, 6.494, 12.235], [10.077, 9.801, 9.087], [8.937, 0.407, 9.761], [2.766, 9.778, 12.867], [8.845, 1.001, 18.284], [7.638, 0.006, 8.848], [9.137, 8.624, 14.839], [6.646, 8.738, 18.305], [3.407, 5.007, 6.539], [8.854, 4.558, 8.467], [3.489, 9.173, 11.563], [5.357, 8.448, 5.977], [7.862, 7.786, 15.33], [4.016, 9.436, 6.319], [2.192, 0.755, 12.661], [8.147, 7.855, 5.828], [7.968, 3.675, 6.208], [6.979, 1.038, 6.5], [7.304, 10.127, 7.321], [6.244, 1.121, 11.222], [5.539, 5.916, 9.877], [8.049, 3.966, 15.167], [4.506, 4.257, 7.455], [0.11, 7.644, 7.44], [5.345, 5.358, 8.368], [8.79, 9.925, 13.889], [3.329, 9.028, 7.767], [9.567, 7.525, 5.06], [6.842, 2.643, 6.836], [8.36, 3.996, 10.817], [7.549, 0.989, 17.331], [6.32, 1.256, 12.789], [9.595, 4.354, 15.569], [4.944, 4.612, 10.663], [0.257, 2.207, 11.658], [7.116, 6.175, 10.032], [0.599, 6.464, 10.725], [1.265, 9.037, 12.979], [5.064, 1.913, 10.415], [10.411, 3.504, 25.681], [3.548, 9.116, 20.403], [5.48, 7.895, 20.654], [10.409, 10.195, 24.156], [5.16, 9.076, 23.868], [2.392, 2.81, 15.193], [5.036, 6.1, 21.507], [5.159, 6.354, 23.669], [5.16, 3.825, 23.859], [6.907, 3.505, 25.678], [1.711, 10.04, 20.183], [8.659, 9.08, 23.863], [5.169, 1.355, 21.508], [6.909, 4.943, 24.149], [10.412, 6.311, 25.621], [10.407, 1.061, 25.632], [5.122, -0.002, 19.957], [1.658, 9.075, 23.864], [4.829, 2.412, 18.606], [6.938, 5.481, 21.985], [1.658, 7.602, 25.252], [3.114, 7.346, 21.156], [4.012, 3.643, 15.921], [8.66, 3.83, 23.867], [3.636, 9.453, 14.154], [10.301, 0.735, 17.677], [8.701, 5.401, 19.631], [6.877, 9.301, 20.188], [5.167, 1.104, 23.672], [8.659, 6.357, 23.666], [3.406, 8.751, 25.683], [6.55, 2.6, 20.966], [0.21, 7.427, 21.375], [6.833, -0.003, 21.952], [3.374, 3.62, 19.245], [1.659, 2.356, 25.257], [8.806, 6.219, 21.422], [5.159, 7.604, 25.255], [5.868, 8.192, 13.415], [8.406, 8.064, 20.622], [10.412, 4.941, 24.149], [3.41, 6.308, 25.625], [1.664, 6.352, 23.667], [10.408, 8.752, 25.68], [3.409, 10.189, 24.154], [0.117, 0.548, 12.755], [6.909, 6.311, 25.624], [6.91, 8.753, 25.681], [8.66, 1.109, 23.672], [1.658, 5.974, 21.524], [1.661, 3.822, 23.863], [10.347, 4.987, 22.023], [3.411, 3.502, 25.68], [3.41, 4.941, 24.15], [8.658, 7.607, 25.251], [5.161, 2.357, 25.254], [3.412, 1.06, 25.624], [10.338, 9.074, 20.327], [1.655, 1.102, 23.674], [8.69, -0.044, 19.605], [8.748, 2.469, 19.04], [6.91, 10.195, 24.156], [1.676, 1.123, 21.51], [10.413, -0.032, 21.999], [3.798, 4.815, 17.503], [8.66, 2.357, 25.258], [2.521, 0.203, 16.583], [3.559, 8.774, 18.452], [6.914, 1.062, 25.632], [1.879, 5.017, 19.792], [3.417, 5.005, 22.105], [1.146, 1.641, 16.394], [7.731, 8.497, 12.196], [9.47, 6.553, 10.88], [6.737, 3.69, 18.513], [1.744, 8.552, 16.793], [4.986, 5.041, 19.82], [3.358, 2.28, 20.947], [0.441, 2.41, 20.78], [2.009, 2.766, 18.007], [10.479, 4.58, 14.239], [0.022, 4.059, 18.702], [6.739, 5.72, 17.231], [7.354, 1.532, 14.88], [1.03, 2.979, 9.556], [1.626, 3.563, 13.178], [0.162, 1.386, 14.486], [4.501, 4.75, 14.467], [1.715, 7.182, 14.845], [9.185, 10.336, 11.288], [5.53, 2.417, 16.042], [6.51, 5.867, 14.699], [9.713, 5.555, 16.686], [4.939, 0.306, 17.415], [4.795, 7.761, 15.808], [0.18, 8.156, 18.642], [10.068, 8.904, 16.078], [5.856, 10.16, 15.321], [3.492, 10.394, 22.06], [4.943, 6.882, 18.004], [8.739, 1.891, 21.463], [8.606, 7.332, 17.658]]}, "run_times": ["melt and quench of 2 cells with the learned potential PET-MAD, 64 runs (174 atoms): 2,395 to 6,739 s each on 4 vCPUs (AMD EPYC, Intel Xeon).", "r²SCAN relaxation, 128 runs (174 atoms): 139 to 1,175 s each on 16 vCPUs (AMD EPYC, Intel Xeon).", "HSE06 single point, 4 runs (174 atoms): 492 to 1,382 s each on 16 vCPUs (AMD EPYC, Intel Xeon)."]}